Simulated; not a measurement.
{"fragment": "CH3CHCH2", "formula": "C3H6", "face": "Ni₂Al₃(10-11)", "about": "Part of a network of reactions for the thermal atomic layer deposition of Ni2Al3 on itself. The slab was cut from the crystal at rev-vdW-DF2's lattice (a = 4.023, c = 4.895 Å), and is 8.5 Å thick, with its lowest 56% of atoms held and Al outermost. In rev-vdW-DF2 it had the lowest surface energy of 27 endings of 9 low-index faces that aren't polar, each in its smallest cell, at chemical potentials midway between those of the film's equilibria with its two neighbouring solids. In rev-vdW-DF2's tests of this slab with Cl, CO and an adatom, a finer k-mesh than the energies' moved an energy of adsorption by up to 0.01 eV (0.9%), a wider cell (where the site was the same) by 0.01 eV (0.9%), and more held layers by 0.04 eV (2.9%), where the percentages are of those energies' mean size.", "method": "Plane-wave PAW DFT. rev-vdW-DF2 made the structures and vibrations, from starts that learned potentials proposed, and r²SCAN+rVV10, optB88-vdW and RPBE are single points on those structures. optB88-vdW is close kin to rev-vdW-DF2, so their agreement shows little, and RPBE has no dispersion, so it binds large fragments too weakly. A star marks what is adsorbed. Each fragment is alone in its cell on a clean face, where a film that grows is crowded and rough. Energies are electronic, with no zero-point energy unless they say so. The slab is Al60Ni30, with its lowest 50 atoms held, in a cell of 1.21 nm² by 25 Å, with a dipole correction. Its k-mesh is 2×2 shifted for structures and 3×3 for energies, which are extrapolated from a Gaussian smearing of 0.2 eV. Each energy had a search for lower electronic states. rev-vdW-DF2's also tested for a magnet, and the other methods have spin only where it found one. Free molecules and solids were relaxed in rev-vdW-DF2 too, in cells and meshes of their own, and each method has one cutoff for them and the slab. Atoms count as bonded within 1.22 times the sum of their covalent radii plus 0.1 Å, and hollows of different stacking aren't told apart. Wavenumbers are with the slab held still, so by the reduced mass the stretch of a bond to one of its atoms is too low, by up to about half where that atom is much the lighter.", "search": "The learned potential PET-MAD relaxed 112 starts, which were made by docking it at random sites. It then tried 64 changes to the lowest. Another learned potential relaxed 144 more starts. DFT relaxed 4 of the proposed structures.", "known_errors": ["Against 9 binding energies of H, O and small molecules on Ru, Rh and Ir, derived from measurements, the mean absolute error was 0.33 eV (29% of the mean size) in rev-vdW-DF2, 0.49 (43%) in r²SCAN+rVV10, 0.33 (29%) in optB88-vdW and 0.29 (25%) in RPBE. In rev-vdW-DF2, all of them were too strong. RPBE's error is mostly that of NH₃ and two alkanes, which it binds too weakly or not at all. In rev-vdW-DF2, 7 differences between them of over 0.2 eV (0.61 on average) were 25% off, and 100% had the right sign. So rev-vdW-DF2 missed our pass mark (0.2 eV and 25%, with differences under 50% off and 85% right in sign). Trends between faces are barely tested. No measured case had a halogen, a precursor or a large ligand, or was on Mo or a compound.", "A random 75 early fragments were searched again, about three times as hard and from another seed. In rev-vdW-DF2 that found a state over 0.1 eV lower (3% of a mean formation energy) in 6 of them, by at most 0.8 eV. The larger ones among them had had about 50 to 65 starts on PET-MAD, where later ones have 112."], "adsorption_energy_eV": {"reaction": "CH3CHCH2(g) → CH3CHCH2*", "rev-vdW-DF2": -1.57, "r²SCAN+rVV10": -1.66, "optB88-vdW": -1.63, "RPBE": -0.94, "range": "0.72 eV, 50% of their mean size (0.09 eV without RPBE)", "signs": "agree"}, "formation_energy_eV": {"reaction": "3 CH4(g) → CH3CHCH2* + 3 H2(g)", "rev-vdW-DF2": 1.26, "r²SCAN+rVV10": 1.51, "optB88-vdW": 1.17, "RPBE": 2.1, "range": "0.93 eV, 62% of their mean size (0.34 eV without RPBE)", "signs": "agree"}, "desorption": {"about": "Whole, by detailed balance with an ideal gas, assuming that every collision sticks with no barrier, on 15 sites a nm². It may react sooner. The adsorbate's atoms vibrate harmonically on a rigid slab, with imaginary modes and those under 50 cm⁻¹ raised to that, which understates the entropy of what is loosely bound.", "°C": [200, 300, 400], "rev-vdW-DF2_zero_point_change_on_adsorbing_eV": 0.01, "free_energy_of_adsorption_at_10_Pa_eV": {"rev-vdW-DF2": [-0.28, -0.01, 0.25], "r²SCAN+rVV10": [-0.37, -0.1, 0.17], "optB88-vdW": [-0.34, -0.07, 0.19], "RPBE": [0.35, 0.62, 0.89]}, "log10_rate_constant_per_s": {"rev-vdW-DF2": [1.1, 4.0, 5.9], "r²SCAN+rVV10": [0.2, 3.2, 5.3], "optB88-vdW": [0.5, 3.4, 5.4], "RPBE": [7.9, 9.5, 10.7], "range": [7.7, 6.3, 5.4], "range_without_RPBE": [0.9, 0.8, 0.6]}}, "in_rev-vdW-DF2": {"bonded": "C to 1 Al (×2)", "bonds_to_the_slab_Å": {"C1–Al(s)": [2.02], "C4–Al(s)": [2.04]}, "own_bonds_Å": {"C1–H2": 1.11, "C1–H3": 1.1, "C1–C4": 1.54, "C4–H5": 1.11, "C4–C6": 1.53, "C6–H7": 1.1, "C6–H8": 1.1, "C6–H9": 1.1}, "bader_charge_e": -1.35, "bader_charges_e": {"C1": -0.64, "H2": -0.04, "H3": -0.02, "C4": -0.56, "H5": -0.05, "C6": 0.03, "H7": -0.03, "H8": -0.02, "H9": -0.03}, "work_function_eV": {"clean": 3.87, "with_it": 4.06}, "largest_move_of_a_slab_atom_Å": 0.45, "wavenumbers_cm-1": "59 125 145 223 247 327 404 539 591 846 899 950 995 1033 1088 1161 1251 1348 1367 1425 1437 2837 2870 2892 2925 2945 2963", "poses_and_their_eV_above_it_on_the_structures_mesh": [["C to 1 Al (×2)", 0.0], ["C to 1 Al (×2)", 0.02], ["C to 2 Al; C to 1 Al", 0.76]], "structure_Å": "C1 0.00 0.00 2.18; H2 -0.35 1.03 2.41; H3 -0.43 -0.66 2.95; C4 1.54 -0.03 2.18; H5 1.86 -1.08 2.33; C6 2.17 0.85 3.26; H7 3.27 0.78 3.26; H8 1.81 0.57 4.27; H9 1.91 1.91 3.10; Al(s) -0.65 -0.40 0.30; Al(s) 2.14 0.30 0.25"}, "run_times": ["a search for a fragment's poses with the learned potential PET-MAD (99 atoms): 471 s on 16 vCPUs (AMD EPYC).", "relaxations with a learned potential, and not DFT (99 atoms): 24 s on one shared H100.", "rev-vdW-DF2 relaxation of a slab, 5 runs (90 to 99 atoms): 31 to 393 s each on 16 vCPUs (AMD EPYC, Intel Xeon).", "rev-vdW-DF2 single point on a slab, with a search for lower electronic states, 3 runs (90 to 99 atoms): 43 to 930 s each on 16 vCPUs (Intel Xeon).", "r²SCAN+rVV10 single point on a slab, with a search for lower electronic states, 2 runs (90 to 99 atoms): 135 to 192 s each on 16 vCPUs (AMD EPYC).", "optB88-vdW single point on a slab, with a search for lower electronic states, 2 runs (90 to 99 atoms): 32 to 127 s each on 16 vCPUs (AMD EPYC, Intel Xeon).", "RPBE single point on a slab, with a search for lower electronic states, 2 runs (90 to 99 atoms): 41 to 42 s each on 16 vCPUs (AMD EPYC).", "rev-vdW-DF2 force constants of an adsorbate by finite differences in the DFT code, 2 runs (99 atoms): 377 to 1,131 s each on 16 vCPUs (AMD EPYC, Intel Xeon)."]}